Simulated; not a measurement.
{"formula": "Cs4KCuO2S", "space_group": "P4/mmm", "property": "effective masses", "method": {"name": "r²SCAN+rVV10 without spin–orbit coupling or phonons, as the bare bands' conductivity masses, averaged over each edge's carriers at 300 K", "program": "The DFT code and BoltzTraP2 26.3.1"}, "notes": ["A carrier's mass is the harmonic mean over directions.", "The distance to the next band is the least at one k-point, among the states within 0.1 eV of the edge.", "The remaining notes are on the crystal's structure and ground state.", "r²SCAN binds monovalent Cu in oxides too weakly against divalent Cu and the metal, by about 0.1 eV for each Cu atom in our test against measurement. So it makes Cu₂O unstable against CuO and Cu, though the real one is stable.", "r²SCAN+rVV10 puts Cu's and Ag's filled d levels too high, so such a compound's gap is typically 0.6 to 1.1 eV too narrow, and can close."], "caution": "Some of these results are doubtful; see the notes after them.", "values": {"electron_mass_mₑ": 0.72, "electron_masses_by_direction_mₑ": {"in the ab plane": 0.93, "along c": 0.49}, "electron_density_of_states_mass_mₑ": 0.73, "effective_density_of_conduction_states_at_300_K_per_cm3": 1.6e+19, "conduction_bottom_at": "Γ", "distance_to_the_next_conduction_band_eV": 0.99, "hole_mass_mₑ": 2.7, "hole_masses_by_direction_mₑ": {"in the ab plane": 1.8, "along c": 30}, "hole_density_of_states_mass_mₑ": 8.7, "effective_density_of_valence_states_at_300_K_per_cm3": 6.4e+20, "valence_top_at": "Z", "distance_to_the_next_valence_band_eV": 0.0}, "structure": {"cell": {"a": 5.834, "c": 8.654}, "sites": [["Cs", "4i", 0, 0.5, 0.2525], ["K", "1a", 0, 0, 0], ["Cu", "1b", 0, 0, 0.5], ["O", "2g", 0, 0, 0.2941], ["S", "1c", 0.5, 0.5, 0]], "relaxed_in": "r²SCAN+rVV10", "starting_structure": "a calculated one from the Open Quantum Materials Database"}, "ground_state": {"method": "r²SCAN+rVV10", "program": "dft", "energy_above_hull_meV_per_atom": 48, "magnetic_order": "none"}, "notes_on_the_results": {"notes": ["Two bands meet at the valence top, to within 5 meV.", "The gap of these bands, 1.05 eV, is well under HSE06's with spin–orbit coupling, 2.20, so their edges may be other states than the real ones, or have other shapes."], "on_the_method": {"known_error": "These bands' gap is far from HSE06's, which our tests don't cover, and a light band's mass can then be off by a factor of two or more."}}, "run_times": {"this_property": ["r²SCAN+rVV10 single point with band energies (9 atoms, 36 k-points, bands at 30 k-points): 8 s on 4 vCPUs (AMD EPYC).", "r²SCAN+rVV10 single point with band energies, 4 runs (9 atoms, 36 k-points): from 7 s (bands at 186 k-points) to 18 s (bands at 320 k-points) on 16 vCPUs, summing to 53 s.", "BoltzTraP2, band interpolation and Boltzmann transport (9 atoms, 3 bands, 422 irreducible k-points): 5 s on 4 vCPUs (AMD EPYC).", "Together these used 15 vCPU-minutes."]}}